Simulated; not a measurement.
{"formula": "Al2O3", "space_group": "R-3c", "property": "band gap under pressure", "method": {"name": "r²SCAN, from cells of slightly less and more volume with the shape and atoms relaxed, at 0 K", "program": "dft", "known_error": "In our tests of r²SCAN on nine mostly stiff crystals without moments, the gap's dE/d ln V was on average 1.0 eV from the measured one and its dE/dP 7 meV per GPa, though a soft crystal's error per GPa can be many times that."}, "notes": ["The remaining notes are on the crystal's structure and ground state.", "The gap in r²SCAN is typically 20 to 30% too narrow, by our tests."], "values": {"gap_slope_with_pressure_meV_per_GPa": 49.6, "gap_slope_with_log_volume_eV": -12.7, "least_direct_gap_slope_with_log_volume_eV": -12.7, "hydrostatic_bulk_modulus_GPa": 256}, "measured": ["The measured bulk modulus is 254 GPa (quoted by Toher et al., arXiv:1611.05714, 2016).", "Crystals usually soften as they warm, so a modulus that is measured at room temperature tends to lie below the true one at 0 K.", "Measured: bulk modulus 251 GPa (corundum, adiabatic).", "Measured: bulk modulus 252 GPa (300 K, isothermal, isotropic average from single-crystal moduli)."], "structure": {"cell": {"a": 4.759, "c": 12.995}, "sites": [["Al", "12c", 0, 0, 0.1481], ["O", "18e", 0.3064, 0, 0.25]], "relaxed_in": "r²SCAN", "starting_structure": "a measured one from the Crystallography Open Database"}, "ground_state": {"method": "r²SCAN", "program": "dft", "energy_above_hull_meV_per_atom": 0, "band_gap_eV": 7.14, "magnetic_order": "none"}, "notes_on_the_results": {"notes": ["With 2% less and more volume (steps of 0.02 in ln V), and the shape and atoms relaxed, the pressure changes by +5.33 and −4.93 GPa, which is a bulk modulus of 256 GPa. Each 1% of volume changes a by 0.32% and c by 0.35%.", "The r²SCAN gap changes by +256 meV when squeezed and by −253 meV when stretched, so dE/d ln V is −12.71 eV and dE/dP is 49.6 meV per GPa.", "The gap stays direct, so the least direct gap has nearly the same slope."]}, "run_times": {"this_property": ["r²SCAN relaxation in a fixed cell, 5 runs (10 atoms, 448 k-points): from 4 s (3 steps) to 12 s (4 steps) on 16 vCPUs, summing to 37 s.", "r²SCAN single point with band energies, 3 runs (10 atoms, bands at 32 k-points): from 2 s (5×5×5 k-mesh) to 3 s (100 k-points) on 4 vCPUs, summing to 7 s.", "Together these used 10 vCPU-minutes."]}}